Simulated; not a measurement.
{"formula": "LiSnRuO4", "space_group": "Imma", "property": "Mössbauer parameters", "of": {"nucleus": "119Sn"}, "method": {"name": "r²SCAN", "program": "dft", "known_error": "In our tests its isomer shifts missed 27 measured ones by 0.12 mm/s on average, and its splittings were typically a quarter off, and too large for tin(II)."}, "notes": ["The parameters are for atoms at rest. Velocities are for the γ ray of 23.87 keV. The splitting has the sign of eQVzz, for the excited level's tabulated quadrupole moment Q of −132 mb (Stone, IAEA, INDC(NDS)-0833, 2021).", "The hyperfine field rests on the calculated magnetic order, leaves out its orbital and dipolar parts, and isn't given as a value. At Sb in Pd₂MnSb it was 15% too large (Phys. Rev. C 13, OSTI 7362589).", "The isomer shift is against CaSnO₃ or SnO₂, from the density at the nucleus by a straight line that is fitted to the measured shifts of 27 sites. How well it ranks similar crystals hasn't been tested.", "Spin–orbit coupling is left out, which can move the gradients at and beside Sn. In our tests it moved some heavy elements' by next to nothing, and Bi's in Bi₂Se₃ by over half.", "The gradients are those of the magnetic state, whose order, uneven filling of the orbitals or slight distortion can give a site a gradient or an asymmetry that the structure's symmetry forbids.", "The remaining notes are on the crystal's structure and ground state.", "Without a U, r²SCAN can turn an insulating oxide or halide with moments into a metal.", "r²SCAN can give a metal moments that are too large, or that the real one lacks, and can choose the wrong order."], "caution": "The crystal's structure or ground state is in some doubt; see the notes after the results.", "structure": {"cell": {"a": 5.581, "b": 6.332, "c": 9.016}, "sites": [["Li", "4e", 0, 0.25, 0.6315], ["Sn", "4a", 0, 0, 0], ["Ru", "4c", 0.25, 0.25, 0.25], ["O", "8h", 0, 0.0103, 0.2289], ["O", "8i", 0.2426, 0.25, 0.018]], "relaxed_in": "r²SCAN", "starting_structure": "a calculated one from the Alexandria database"}, "values": {"sites": {"Sn": {"isomer_shift_mm_per_s": 0.55, "quadrupole_splitting_mm_per_s": 0.76, "Vzz_1e21_V_per_m2": -8.3, "asymmetry": 0.8, "Vzz_axis": "at 46° to its shortest bond (to O)", "contact_hyperfine_field_T": null}}}, "ground_state": {"method": "r²SCAN", "program": "dft", "energy_above_hull_meV_per_atom": 71, "magnetic_order": "ferromagnetic", "kind_of_order_is_decided_in_this_method": false}, "notes_on_the_results": {"notes": ["At Sn the calculation gives a contact hyperfine field of −6.5 T, counted as positive along the crystal's net spin moment.", "By Löwdin's projections, Sn's valence shell holds 0.90 s and 1.46 p electrons, of which the p orbital along the axis of Vzz holds 0.51 electrons, and the two across it 0.47 each on average. These counts move charge from anions to cations, so they compare only between sites with like neighbours, and to about 0.03 electron. In our tests an imbalance of under 0.2 electron followed the gradient poorly. In a few test crystals an s electron was worth about +3.6 mm/s of shift, and a p electron −0.4.", "The remaining notes are on the crystal's structure and ground state.", "The magnetic order is undecided, since the lowest states are too close to rank with confidence."]}, "run_times": {"this_property": ["r²SCAN single point with electric field gradients, 2 runs (14 atoms, spin-polarised): 35 s (576 k-points) and 64 s (1,152 k-points) on 16 vCPUs (Intel Xeon).", "r²SCAN single point (14 atoms, 576 k-points, spin-polarised): 55 s on 16 vCPUs (Intel Xeon).", "Together these used 41 vCPU-minutes."]}}